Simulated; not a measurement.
{"formula": "Ag2Sn3Se6", "space_group": "C2/m", "property": "orbital make-up of the electronic states", "method": {"name": "r²SCAN, with Löwdin's projections of the states", "program": "our DFT code", "known_error": "In our tests on 61 crystals, our DFT code and VASP agreed within 0.05 eV on a centre and 1 point on a share nine times in ten, but another choice of orbitals often changes a share by 10 to 60% of itself, and typically moves a centre by 0.1 eV, or by 0.3 for an early metal's d and 0.7 for a metal's p."}, "notes": ["Our DFT code projects the states on free atoms' orbitals, made orthogonal by Löwdin's method, and our own script averages over energy, so counts and shares are approximate.", "A shell's centre is the mean energy of the middle 80% of its filled states, over all its element's atoms, and its marks are the means around their 10% and 90% points. Its count includes its share of the bonds, so a formally empty shell has one too.", "Energies are from the Fermi level, and states are counted down to −12 eV, or −17 for Sn 5s, Sn 5p and Se 4p. A shell may have gaps between its marks, so its centre is a mean and needn't be a level. Weight in a distant band can pull a mark far out, and the centre too.", "Densities of states are of both spins, and are converged to about 5%, except beside narrow peaks and in dips. Those at the Fermi level are averaged over about 0.1 eV, so beside a steep edge they take in its tail.", "The rest of the states lies in shells that aren't named, such as most elements' outer s, or in no orbital, as between the atoms. Most metals' empty p shells aren't projected on, so their neighbours' counts and shares take in part of that weight.", "These states are calculated without spin–orbit coupling, which would split Se 4p and Sn 5p."], "values": {"filled_shells": {"Ag 4d": {"electrons_per_atom": 9.8, "centre_eV": -4.15, "lower_mark_eV": -5.0, "upper_mark_eV": -2.6}, "Sn 5s": {"electrons_per_atom": 1.5, "centre_eV": -7.02, "lower_mark_eV": -11.3, "upper_mark_eV": -1.4}, "Sn 5p": {"electrons_per_atom": 1.9, "centre_eV": null, "lower_mark_eV": null, "upper_mark_eV": -2.0}, "Se 4p": {"electrons_per_atom": 4.5, "centre_eV": -3.26, "lower_mark_eV": -6.3, "upper_mark_eV": -1.2}}, "states_at_the_fermi_level_per_eV_per_atom": 0.26, "mean_states_per_eV_per_atom_in_ranges_from_the_fermi_level": {"−1.5 to 0 eV": 0.37, "−0.3 to 0 eV": 0.22, "0 to 0.3 eV": 0.28, "0 to 1.5 eV": 0.24}, "shares_at_the_fermi_level_percent": {"Se 4p": 55, "Sn 5s": 28, "Sn 5p": 5, "Ag 4d": 3, "the rest": 9}, "states_at_the_fermi_level_per_eV_per_atom_of_its_element": {"Ag 4d": 0.049, "Sn 5s": 0.26, "Sn 5p": 0.046, "Se 4p": 0.26}}, "structure": {"cell": {"a": 6.864, "b": 11.894, "c": 6.969, "beta": 109.4}, "sites": [["Ag", "4g", 0, 0.1657, 0], ["Sn", "2c", 0, 0, 0.5], ["Sn", "4h", 0, 0.3328, 0.5], ["Se", "4i", 0.246, 0, 0.2483], ["Se", "8j", 0.2476, 0.1688, 0.7469]], "relaxed_in": "r²SCAN", "starting_structure": "a calculated one from the Alexandria database"}, "ground_state": {"method": "r²SCAN", "program": "our DFT code", "energy_above_hull_meV_per_atom": 6, "magnetic_order": "none"}, "notes_on_the_results": {"notes": ["Part of Sn 5p lies far down, among the s bands, which pull its lower mark down to −13.7 eV, and can pull its centre too, which comes out at −5.49 eV, so neither is given as a value.", "Within 1.5 eV of the Fermi level the density of states, per eV and atom and averaged over about 0.1 eV, is highest (0.65) at the lower end of that range. Within 1.5 eV of the Fermi level it is lowest (0.000) at +1.45 eV."]}, "run_times": {"this_property": ["Our DFT code, r²SCAN single point with density of states (11 atoms, 6×6×6 k-mesh, 1,440-point k-mesh for the density of states): 54 s on 16 vCPUs (AMD EPYC)."]}}